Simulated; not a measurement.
{"formula": "Ba2ThPuS6", "space_group": "P2_1/c", "property": "refractive index and optical absorption", "method": {"name": "r²SCAN+rVV10 by independent particles, moved to HSE06's gap, without excitons, local fields, phonons or spin–orbit coupling", "program": "dft", "known_error": "We have no test on magnets, and in our tests on 54 other crystals with direct gaps over 1.2 eV, it missed the refractive index measured below the gap by 3% on average."}, "notes": ["Spin–orbit coupling, which is left out, splits a partly filled f shell, and may change the gap and this spectrum markedly.", "The onsets share the error of HSE06's gap. We have no test on such magnets, and in our tests on four magnetic dioxides of actinides HSE06 missed the measured gap by 0.3 eV on average.", "Coordinates of k are in the reciprocal axes of the conventional cell.", "The remaining notes are on the crystal's structure and ground state.", "A partly filled 5f shell has several states in r²SCAN, and a calculation can end in one that is up to 0.1 eV per atom above the lowest, with another gap and another ranking of the magnetic orders.", "r²SCAN puts the filled 5f levels of plutonium too high and the empty ones too low, so the real gap may be much wider than r²SCAN's.", "r²SCAN+rVV10 can choose the wrong magnetic order, or give one to a crystal that really has none."], "caution": "Some of these results are doubtful; see the notes after them.", "values": {"refractive_index_at_long_wavelengths": 2.39, "electronic_permittivity": 5.72, "refractive_index_at_589_nm": 2.7, "refractive_index_at_589_nm_by_polarisation": {"at 21° from a": 2.63, "at 56° from c": 2.71, "along b": 2.77}, "birefringence_at_long_wavelengths": 0.052, "birefringence_at_589_nm": 0.143, "abbe_number": null, "onset_of_direct_absorption_at_1_per_μm_eV": 2.12, "onset_above_band_gap_eV": 0.16, "onset_of_direct_absorption_at_10_per_μm_eV": 2.65, "direct_absorption_at_589_nm_per_μm": 0.45, "efficiency_of_an_ideal_solar_cell_0.5_μm_thick_by_direct_absorption_percent": 17.5}, "structure": {"cell": {"a": 7.207, "b": 7.599, "c": 12.652, "beta": 124.46}, "sites": [["Ba", "4e", 0.2702, 0.0658, 0.7508], ["Th", "2a", 0, 0, 0], ["Pu", "2d", 0.5, 0, 0.5], ["S", "4e", 0.1597, 0.0295, 0.2543], ["S", "4e", 0.2539, 0.6979, 0.0513], ["S", "4e", 0.3562, 0.203, 0.0476]], "relaxed_in": "r²SCAN+rVV10", "starting_structure": "a calculated one from the Alexandria database"}, "ground_state": {"method": "r²SCAN+rVV10", "program": "dft", "energy_above_hull_meV_per_atom": 34, "magnetic_order": "ferromagnetic", "kind_of_order_is_decided_in_this_method": false}, "notes_on_the_results": {"notes": ["Every transition is moved up by 1.11 eV, which makes the least direct gap 2.01 eV, as in HSE06. The band gap in HSE06 is 1.96 eV, and without phonons nothing is absorbed between the two.", "The transition across r²SCAN+rVV10's least direct gap, at the zone-boundary point k = (0.5, 0, 0), is forbidden or nearly so: its Kane energy 2|p|²/m is under 0.01 eV. The first transition at that point whose mean Kane energy is 1 eV or more lies 2.18 eV higher.", "The polarisations' onsets lie close together: their spread, from where one reaches 1 per μm to where all do, is 0.02 eV.", "Up to 9 eV, the mean ε₂, smoothed by 0.1 eV, has peaks of 2.3 at 2.8 eV and 7.9 at 5.8 eV.", "Light of 589 nm lies above the direct gap, so the index there is the real part of a complex one, which we haven't tested and which can change fast with the wavelength. The mean index rises by 0.1612 from 656 to 486 nm, for an Abbe number of 10.6, which doesn't count, since the crystal absorbs at or near those wavelengths.", "Sunlight (AM1.5G) offers 15.5 mA/cm² above the band gap of 1.96 eV, of which a film 500 nm thick on a mirror, with no reflection at its front, absorbs 11.5. With only the radiative loss of a perfect absorber with that gap, a film's efficiency would be 17.5%. That is as uncertain as the absorption near the edge.", "The shift exceeds the gap that it corrects, so the strength of the absorption near the edge is uncertain. Where that absorption is strong, the index is uncertain too, even at long wavelengths. In a magnet one shift for all transitions is crude, and those within an ion's own shell, which colour many such crystals, are missing. With Pu, spin–orbit coupling could lower the edge by anything from almost nothing to about 1.2 eV, and no value from this spectrum is corrected for that. If p, d or f levels of Pu form a band edge, spin–orbit coupling mixes them, which can brighten a weak or forbidden transition, though not one that parity forbids. r²SCAN+rVV10 misplaces the f levels of Pu, so the transitions from or to them are unreliable.", "The remaining notes are on the crystal's structure and ground state.", "The ground state's moments on plutonium are the spins alone, without the orbital moments that spin–orbit coupling brings. The real moments on plutonium, and their order, may be quite different, or they may vanish.", "The magnetic order is undecided, since the lowest states are too close to rank with confidence. The spins lie 7.2 Å or more apart and hardly couple, so they would be paramagnetic at all but the lowest temperatures.", "The gap depends on the order: in r²SCAN+rVV10 and on the same k-points, another state, with opposed spins and no net moment, has a gap that is 0.06 eV wider."]}, "run_times": {"this_property": ["HSE06 single point with band energies, 2 runs (20 atoms, 18 k-points, bands at 6 k-points, spin-polarised): 14 to 15 min each on 32 vCPUs (Intel Xeon).", "PBEsol+U single point, 2 runs (20 atoms, 4 k-points, spin-polarised): 22 s to 4.9 min each on 4 vCPUs (Intel Xeon).", "PBEsol+U search for the lowest filling of the orbitals (20 atoms, 4 k-points, spin-polarised, light settings): 3.0 min on 4 vCPUs (Intel Xeon).", "r²SCAN+rVV10 single point with independent-particle optics, 2 runs (20 atoms, 72 k-points, spin-polarised): 5.2 min (1 k-point for the optics, 100 empty bands) and 64 min (169 empty bands, k·p interpolation between the k-points) on 16 vCPUs (Intel Xeon).", "Together these used 35 vCPU-hours."]}}